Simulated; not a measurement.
{"formula": "Eu2VO4", "space_group": "C2/m", "property": "magnetic ground state among collinear orders", "method": {"name": "r²SCAN+U (U = 1 eV on V)", "program": "dft", "known_error": "On oxides and halides with a U in our tests, it told rightly whether a magnet has a net moment or is an antiferromagnet in 158 of 184, missed measured ordered moments by 0.3 μB on average, and gave an order to 10 of 11 that really have none. Its competing phases and elements may have used any of our builds. Put on one zero, their energies agreed within 0.13 meV per atom in nine of ten, but about one magnetic run in fifty ended in another state."}, "notes": ["The moments are spins alone, and a site's is that within a sphere whose radius is about 0.4 of its atom's shortest bond.", "A label such as O2 counts that element's sites, in the structure's order.", "The polarisation is averaged over about 0.1 eV.", "r²SCAN can make the volume of a compound of divalent Eu 5% too small.", "With a U, an order of the d orbitals can distort a crystal far more than it really does."], "caution": "Some of these results are doubtful; see the notes after them.", "values": {"magnetic_order": "ferromagnetic", "kind_of_order_is_decided_in_this_method": false, "net_moment_μB_per_formula_unit": 15.0, "magnetisation_T": 1.93, "site_moments_μB": {"Eu": 6.43, "V": 1.29, "O2": -0.03, "O1": -0.08, "O3": -0.04}, "spin_polarisation_at_fermi_level_percent": 100, "whole_band_gap_of_the_insulating_spin_eV": 3.61, "list_of_orders": [{"order": "spins opposed in none of the V–V pairs at 3.81 Å, all at 6.76 Å, none of the Eu–V pairs at 3.24 Å and all at 4.41 Å", "energy_meV_per_magnetic_atom": -0.7}, {"order": "spins opposed in half of the V–V pairs at 3.81 Å, half at 6.76 Å, half of the Eu–V pairs at 3.24 Å and none at 4.41 Å", "energy_meV_per_magnetic_atom": -0.6}, {"order": "parallel spins", "energy_meV_per_magnetic_atom": 0}, {"order": "Eu opposed to V (spins opposed in none of the V–V pairs at 3.81 Å, none at 6.76 Å, all of the Eu–V pairs at 3.24 Å and all at 4.41 Å)", "energy_meV_per_magnetic_atom": 6.2}, {"order": "spins opposed in all of the V–V pairs at 3.81 Å, half at 6.76 Å, half of the Eu–V pairs at 3.24 Å and none at 4.41 Å", "energy_meV_per_magnetic_atom": 12.4}]}, "structure": {"cell": {"a": 13.006, "b": 3.769, "c": 3.855, "beta": 106.98}, "sites": [["Eu", "4i", 0.3555, 0, 0.3544], ["V", "2a", 0, 0, 0], ["O", "2b", 0, 0.5, 0], ["O", "2c", 0, 0, 0.5], ["O", "4i", 0.1677, 0, 0.1689]], "relaxed_in": "r²SCAN+U (U = 1 eV on V)", "starting_structure": "a measured one from the Crystallography Open Database"}, "ground_state": {"method": "r²SCAN+U", "program": "dft", "energy_above_hull_meV_per_atom": 0}, "notes_on_the_results": {"notes": ["By their coarse meshes of k-points, the list's energies can be several meV off.", "In r²SCAN the crystal comes out antiferromagnetic instead.", "The crystal's structure is within 0.1 Å of space group I4/mmm.", "The crystal's relaxation began in space group I4/mmm with 7 atoms in the primitive cell, and didn't keep that symmetry.", "Learned potentials relaxed some other structures of this formula and put them higher, and DFT didn't calculate them, so one may still be lower.", "The lowest calculated mixture of competing phases rests on the fitted energy of V, with which that metal's compounds are usually off by 0.1 eV for each of its atoms, and seldom by over 0.3. Alloys and other metal-rich compounds of V are left out in r²SCAN+U, and one of them might lower the mixture.", "The magnetic order is undecided, since an order that lay near or below parallel spins in rougher runs has no final run on this structure. The values are for the lowest that has one. The pairs of V spins that O bridges at over 140° are V–O–V at 3.77 Å (180°) and 3.86 Å (180°).", "This is the lowest state found from 15 collinear starts. The list's distances and energies, per Eu or V atom, are from rougher runs with fewer k-points, on the structure to which parallel spins first relaxed. With the full k-points, the best other state (spins opposed in half of the V–V pairs at 3.81 Å, half at 6.76 Å, half of Eu–V at 3.24 Å and none at 4.41 Å) lies 4.5 meV per Eu or V atom higher. Relaxing the crystal in its magnetic order failed or led to another order, so its structure is not its own minimum. The list leaves out further states, from +4.2 up.", "Parallel spins gain 9.6 meV per Eu or V atom on leaving the crystal's symmetry, under which the electrons share a degenerate level's orbitals equally. That comes from filling some of those orbitals rather than others, together with the distortion, and mostly from the filling if the atoms hardly move.", "Another order, which lay 0.7 meV per Eu or V atom below parallel spins in the rougher runs, has no final run on this state's structure. So their lead may be smaller.", "The electrons with a U may settle in several states, and this is the lowest that a search found in this cell. The orbitals with a U have less symmetry than the starting structure, and the atoms were free to follow.", "It is a half-metal, with its gap in the minority spin. r²SCAN puts europium's filled 4f states too high, which often closes a gap, and then makes its magnetic order and spin polarisation unreliable. In that functional the crystal's electrons nearly fill whole bands, so the real one may well be a semiconductor."]}}